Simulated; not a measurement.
{"formula": "Rb2Bi2(SeO3)3F2", "space_group": "Cm", "property": "point defect", "of": {"defect": "N on O's site", "site": ["O", "2a", 0.9415, 0, 0.4246]}, "method": {"name": "HSE06 supercell at one k-point, with the atoms held where r²SCAN left them after a search in PBEsol, and corrected for its size", "program": "VASP 6.6.1, with our DFT code for the band gap and the permittivities, and pydefect 0.10.1 for the correction"}, "notes": ["Only the nearest neighbours are listed, so longer bonds may be left out.", "In such a compound of Bi, HSE06's gap may be too wide as well as too narrow, and the levels' depths err with it.", "The remaining notes are on the crystal's structure and ground state.", "With spin–orbit coupling a gap in r²SCAN is usually too narrow, so it needn't be nearer the real one than the gap without."], "caution": "Some of these results are doubtful; see the notes after them.", "values": {"host_band_gap_eV": 4.53, "transition_levels": [{"charges": "0/-1", "above_valence_band_eV": 1.51, "below_conduction_band_eV": 3.02}]}, "structure": {"cell": {"a": 13.189, "b": 5.971, "c": 7.719, "beta": 92.91}, "sites": [["Rb", "2a", 0, 0, 0], ["Rb", "2a", 0.4246, 0, 0.3419], ["Bi", "2a", 0.1151, 0, 0.5226], ["Bi", "2a", 0.7115, 0, 0.1821], ["Se", "2a", 0.3088, 0, 0.8973], ["Se", "2a", 0.6117, 0, 0.7498], ["Se", "2a", 0.8432, 0, 0.5623], ["O", "2a", 0.1878, 0, 0.8135], ["O", "2a", 0.5843, 0, 0.9635], ["O", "2a", 0.9415, 0, 0.4246], ["O", "4b", 0.0378, 0.2849, 0.6683], ["O", "4b", 0.2723, 0.2842, 0.4775], ["O", "4b", 0.3092, 0.2237, 0.0357], ["F", "4b", 0.0973, 0.2522, 0.2669]], "relaxed_in": "r²SCAN", "starting_structure": "a measured one from the Crystallography Open Database"}, "ground_state": {"method": "r²SCAN", "program": "our DFT code", "energy_above_hull_meV_per_atom": 0, "magnetic_order": "none"}, "notes_on_the_results": {"notes": ["Charges from +1 to −1 were calculated, in a supercell of 54 atoms whose images lie 9.8 Å apart. There, at one mean-value k-point, away from Γ, VASP relaxed eleven defect structures with PBEsol, and then, with r²SCAN, the best at each charge that the defect held. A relaxation stops, often at its first step in the second functional, once it is predicted to gain under 4 meV more in the first or 8 meV in the second, and that gain is counted. One that runs out of steps may have up to 50 meV left. The size correction (after Kumagai and Oba) uses a static permittivity of 11 to 39 by axis. Of three sites it is on the one that is lowest at a charge of −1, by 0.15 and 0.25 eV in PBEsol. Its other charges were started only there, and on another site its levels may differ. Of the six sites that O has, only three were calculated.", "VASP then ran HSE06 on three of the defect's structures and on the perfect cell, with the atoms held. Those are the states that were stable in r²SCAN or might become so, and the hybrid hasn't tested any other charge. The valence-band top is the perfect cell's highest level, moved by r²SCAN's step from its k-point to the true top, and the gap of 4.5 eV is HSE06's by our DFT code. These values leave out spin–orbit coupling, which narrows the ground state's gap by 0.69 eV.", "As the Fermi level rises through the gap, the defect's charge goes from 0 to −1. (0/−1) lies 1.51 eV above the valence-band top and 3.02 eV below the conduction-band bottom. No positive state was found to be stable in the gap (though the crossing (+1/0) lies only 0.47 eV inside the valence band).", "Counting from the valence-band top, the study from r²SCAN's energies, in the same gap, has (0/−1) at 1.49 eV.", "At a charge of −1, it has 1 Se at 1.71 Å and 1 Bi at 2.23 Å, where O had 1 Se at 1.72 Å and 1 Bi at 2.37 Å. At a charge of 0, with one unpaired electron and 76% of the atoms' spin on one N, it has 1 Se at 1.80 Å and 1 Bi at 2.39 Å, where O had 1 Se at 1.72 Å and 1 Bi at 2.37 Å.", "At a charge of +1, HSE06 leaves a force of 0.7 eV/Å, net of any in the perfect cell, on an atom of a localised state that misses being stable by 0.47 eV, so that state might gain up to some tenths of an eV by relaxing.", "The remaining notes are on the crystal's structure and ground state.", "Without spin–orbit coupling, a wide gap in r²SCAN of an oxide of Bi is typically within about 10% of the measured edge of absorption."], "on_the_method": {"known_error": "Only two deep acceptors' levels were checked, which were 0.06 and 0.13 eV deeper than measured."}}, "run_times": {"this_property": ["Our DFT code, r²SCAN single point (18 atoms, 36 k-points): 13 s on 4 vCPUs (AMD EPYC).", "Our DFT code, HSE06 single point with band energies (18 atoms, 30 k-points, bands at 3 k-points): 82 s on 16 vCPUs (AMD EPYC).", "Our DFT code, r²SCAN single point with band energies (18 atoms, 75 k-points, bands at 4 k-points): 53 s on 4 vCPUs (Intel Xeon).", "Our DFT code, r²SCAN DFPT Γ-point phonons, permittivity and Born charges with their ground state (18 atoms, 36 k-points, further k-points of its own for the field's response): 70 s on 16 vCPUs (AMD EPYC).", "pydefect, finite-size charge corrections, 12 runs: 2 to 3 s each on 4 vCPUs, summing to 28 s.", "Its runs, timed or not, include those on the perfect crystal, and the semilocal search for the defect's structures."]}}